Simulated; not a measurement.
{"formula": "KCu4F8", "space_group": "C2/m", "property": "relaxed structure and formation energy", "method": {"name": "r²SCAN+U (U = 3 eV on Cu)", "program": "dft", "known_error": "On oxides, oxysalts and halides of mono- and divalent Cu in our tests, each left out of the fit of its elements' energies, it missed measured formation enthalpies by 0.02 eV per atom on average. Its competing phases and elements may have used any of our builds. Put on one zero, their energies agreed within 0.13 meV per atom in nine of ten, but about one magnetic run in fifty ended in another state."}, "notes": ["A learned potential took the relaxation's first steps, and DFT finished it. No distortion of lower symmetry was looked for, except any that an order of spins or orbitals brings, so the crystal may be unstable against one.", "The hull is built from a list of measured and predicted phases of these elements, in the same method. Most of those were relaxed by a learned potential and then loosely by DFT, which in a few left the potential's cell as it was.", "The energies of the metals with a U, and of O₂, F₂ and Cl₂, each have a shift that is fitted to measured formation enthalpies.", "The states at the Fermi level are averaged over about 0.1 eV.", "A label such as Cu1 counts that element's sites, in the structure's order.", "The formation energy is relative to bcc K, Cu's fitted energy and F₂'s fitted energy.", "Our list of phases has no other structure of this formula, so none was compared.", "r²SCAN+U can choose the wrong magnetic order, or give one to a crystal that really has none."], "caution": "Some of these results are doubtful; see the notes after them.", "structure": {"cell": {"a": 11.48, "b": 5.927, "c": 8.047, "beta": 128.85}, "sites": [["K", "2a", 0, 0, 0], ["Cu", "4h", 0, 0.2493, 0.5], ["Cu", "4i", 0.2633, 0, 0.5205], ["F", "4i", 0.0003, 0, 0.6621], ["F", "4i", 0.4954, 0, 0.336], ["F", "8j", 0.2372, 0.2415, 0.3272]], "relaxed_in": "r²SCAN+U (U = 3 eV on Cu)", "before_relaxation": {"source": "a calculated one from the Alexandria database", "space_group": "C2/m", "cell": {"a": 12.117, "b": 5.971, "c": 7.95, "beta": 128.83}, "sites": [["K", "2a", 0, 0, 0], ["Cu", "4h", 0, 0.2505, 0.5], ["Cu", "4i", 0.2645, 0, 0.5223], ["F", "4i", 0.0019, 0, 0.6643], ["F", "4i", 0.499, 0, 0.3359], ["F", "8j", 0.2311, 0.2413, 0.3197]]}}, "values": {"formation_energy_eV_per_atom": -1.909, "energy_above_hull_meV_per_atom": 104, "band_gap_eV": 0.0, "states_at_fermi_level_per_eV_per_atom": 0.99, "unenhanced_sommerfeld_coefficient_mJ_per_K2_per_mol_of_atoms": 2.34, "density_g_per_cm3": 3.47, "volume_Å3_per_atom": 16.4, "magnetic_order": "ferromagnetic", "kind_of_order_is_decided_in_this_method": false, "net_moment_μB_per_formula_unit": 3.0, "dimensions_of_bonding": 3, "is_polar": false, "nearest_neighbours_Å": {"Cu–F": 1.96, "K–F": 2.72}, "neighbours": {"K": "6 F at 2.72 Å", "Cu1": "6 F (4 at 1.97 and 2 at 2.40 Å) [CuF₆ octahedron, uneven bonds, angles 82 to 99°]", "Cu2": "6 F (4 at 1.96 to 1.99 and 2 at 2.23 to 2.40 Å) [CuF₆ octahedron, uneven bonds, angles 82 to 103°]", "F1": "3 Cu (2 at 1.97 and 1 at 2.40 Å, the nearest two 97° apart) and 1 K at 2.72 Å", "F2": "3 Cu (2 at 1.97 and 1 at 2.23 Å, the nearest two 98° apart)", "F3": "3 Cu (1 at 1.96, 1 at 1.99 and 1 at 2.40 Å, the nearest two 98° apart) and 1 K at 2.72 Å"}, "shortest_distances_of_other_pairs_Å": {"Cu–Cu": 2.96, "K–Cu": 3.29}, "lowest_mixture_of_other_formulas": [{"formula": "CuF2", "space_group": "P2_1/c", "share_of_atoms": 0.577, "formation_energy_eV_per_atom": -1.878, "structure_is_from": "the Materials Project"}, {"formula": "KCuF3", "space_group": "I4/mcm", "share_of_atoms": 0.385, "formation_energy_eV_per_atom": -2.417, "structure_is_from": "the Materials Project"}, {"formula": "Cu", "share_of_atoms": 0.038}], "energy_above_that_mixture_meV_per_atom": 104}, "notes_on_the_results": {"notes": ["Through its 6 F, each Cu shares edges with 6 Cu. That count leaves out K.", "The lowest calculated mixture of competing phases rests on the fitted energy of Cu, with which that metal's compounds are usually off by 0.1 eV for each of its atoms, and seldom by over 0.3. Alloys and other metal-rich compounds of Cu are left out in r²SCAN+U, and one of them might lower the mixture.", "The magnetic order is undecided, since the lowest states are too close to rank with confidence.", "Occupations of the d shells' natural orbitals, out of 1 for each spin, with U = 3 eV on Cu: Cu1, majority 1.00 × 3, 0.99 × 2 and minority 1.00 × 3, 0.99, 0.39; Cu2, majority 1.00 × 3, 0.99 × 2 and minority 1.00 × 3, 0.99, 0.41.", "The electrons with a U may settle in several states, and this is the lowest that a search found in this cell.", "Any gap is under 0.05 eV. Its Fermi level lies less than 0.1 eV above a gap of about 2.3 eV, with 1 electron between them for every 13 atoms.", "The crystal comes out as a metal with its U, which suits insulators: a U favours moments, and an order of charges or orbitals that would open a gap can be missed."]}, "run_times": {"relaxation_and_ground_state": ["The learned potential PET-MAD, first guess at the structure, which DFT may not use (13 atoms): 10 s on 4 vCPUs (Intel Xeon).", "r²SCAN+U single point, 10 runs (13 atoms): from 10 s (36 k-points, spin-polarised, light settings) to 55 s (100 k-points, spin-polarised, light settings) on 4 vCPUs (Intel Xeon), summing to 4.5 min.", "r²SCAN+U single point, 27 runs (spin-polarised): from 10 s (13 atoms, 128 k-points, light settings) to 7.3 min (26 atoms, 240 k-points) on 16 vCPUs (Intel Xeon), summing to 24 min.", "r²SCAN+U search for the lowest filling of the orbitals, 2 runs (13 atoms, 16 k-points, spin-polarised, light settings): 19 s to 5.2 min each on 4 vCPUs (Intel Xeon).", "r²SCAN+U relaxation, 3 runs (spin-polarised): from 47 s (13 atoms, 192 k-points, 7 steps) to 2.8 min (26 atoms, 120 k-points, 6 steps) on 16 vCPUs (Intel Xeon), summing to 5.8 min.", "r²SCAN+U single point with band energies, 2 runs (13 atoms, 480 k-points, spin-polarised): 29 s (bands at 21 k-points) and 54 s (bands at 300 k-points) on 16 vCPUs (Intel Xeon).", "Together these used 8.9 vCPU-hours."]}}